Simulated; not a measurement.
{"material": "Pt₃Sn(111) on LaOBr(001) (matlockite structure)", "family": "metal films on oxides and halides", "design": {"metal": "Pt3Sn(111)", "substrate": "LaOBr(001)"}, "interface": "Pt₃Sn(111) on LaOBr(001) (matlockite structure)", "metal_structure": "L1₂", "model": "A clean film on a clean face, at 0 K. It is strained to a common cell with at least six of its atoms to a layer, and never to a smaller one or a multiple of that, even where the two lattices match, so it usually meets the face at many different sites. The work of adhesion is the work to part them, or twice the metal's surface energy if that is less. The contact angle follows from it by the Young–Dupré equation.", "method": "r²SCAN+rVV10 with PAW, in the DFT code. The learned potential PET-MAD searched for the face's reconstruction and the film's placing, and DFT relaxed the lowest that it found, with the ceramic's lower half held and the film's outer layers rigid. There is no dipole correction. Each material's crystal, the ceramic's surface energy and the metal's were calculated once beforehand, and aren't among this design's timed runs. The crystals are from the DFT code, and a surface energy whose method isn't given above is from the DFT code.", "check_against_measurements": {"summary": "The work of adhesion was compared with published wetting, mostly read at second hand (Harding 1970, Ogino 1973, Li 1992, Gladkikh 2015, and others). Nearly all is of liquid drops, whose works were divided by 0.78, the median ratio of the liquids' measured tensions to the calculated surface energies. On 46 pairs, changes were 0.73 J/m² off, against 0.84 for predicting none, but changes of substrate alone were no better than predicting none, and Fe, Co and Ni on silica came out about 1 J/m² too low. So the least change is supported only for a change of metal. A single contact angle, fitted to all pairs, does better, at 0.60. Pairs that reacted in the laboratory were left out, though some are allowed here, such as Ti on MgO. The angle was not scored, and the height and the barrier are unchecked. Three pairs that were found later, on Y₂O₃ and BaTiO₃, were missed by 0.4 to 0.6 J/m², and leave those figures nearly as they are. Only 16 of the listed crystals were compared, so the rest are unchecked, as are films of Sb, Bi and compounds.", "properties": {"work of adhesion": {"bar": "missed, with an error in a change of 0.73 J/m² where at most 0.45 was allowed, and 73% of signs right where 80% were needed", "least_change_taken_as_resolved": "0.8 J/m²"}}, "failed": {"a work of adhesion's change between two substrates": "an error in a change of 0.68 J/m², against a bar of 0.45 and 0.60 for predicting no change"}}, "warnings": ["The film is perfectly ordered, and none of its elements is let gather at a face. Its contact angle is only formal."], "work_of_adhesion_J_per_m2": 0.37, "work_to_part_J_per_m2": 0.37, "work_to_part_before_sides_relax_J_per_m2": 0.38, "work_to_part_by_PET_MAD_J_per_m2": 0.04, "given_back_as_sides_relax_J_per_m2": {"film": 0.01, "ceramic": 0.0}, "contact_angle_degrees": 142, "metal_surface_energy_J_per_m2": 1.71, "ceramic_surface_energy_mean_of_both_faces_J_per_m2": 0.23, "first_layer_above_highest_ceramic_atom_angstrom": 3.14, "first_layer_to_nearest_ceramic_atom": {"Pt–Br": {"least_angstrom": 3.13, "mean_angstrom": 3.64, "film_atoms": 9, "film_atoms_near_the_least": 3, "near_means_within_angstrom": 0.35}, "Pt–La": {"least_angstrom": 4.76, "mean_angstrom": 5.06, "film_atoms": 9, "film_atoms_near_the_least": 4, "near_means_within_angstrom": 0.35}, "Pt–O": {"least_angstrom": 6.01, "mean_angstrom": 6.12, "film_atoms": 9, "film_atoms_near_the_least": 9, "near_means_within_angstrom": 0.35}, "Sn–Br": {"least_angstrom": 3.44, "mean_angstrom": 3.57, "film_atoms": 3, "film_atoms_near_the_least": 3, "near_means_within_angstrom": 0.35}, "Sn–La": {"least_angstrom": 4.89, "mean_angstrom": 4.98, "film_atoms": 3, "film_atoms_near_the_least": 3, "near_means_within_angstrom": 0.35}, "Sn–O": {"least_angstrom": 5.88, "mean_angstrom": 5.92, "film_atoms": 3, "film_atoms_near_the_least": 3, "near_means_within_angstrom": 0.35}}, "in_the_top_angstrom_of_a_cell_of_the_bare_face": "1 Br", "area_angstrom2": 85.8, "film_principal_strains": [0.0334, -0.0056], "angle_as_laid_between_film_shortest_in_plane_bond_and_face_shortest_repeat_degrees": 14.0, "k_mesh": [5, 2, 1], "electron_barrier_with_HSE06_edges_eV": 2.1, "ceramic_HSE06_gap_on_its_mesh_eV": 5.19, "barrier_range_over_the_middle_atoms_eV": 0.06, "barrier_definition": "The bulk's HSE06 conduction edge, lined up on the electrostatic potential at the slab's middle atoms, less the slab's r²SCAN+rVV10 Fermi level. The range is the span of those atoms' line-ups. That span is between single sites of a thin, relaxed slab, and isn't the mean's error. In 173 test designs the innermost atoms alone moved the mean by at most about 0.25 eV.", "crystals": ["LaOBr is indexed in P4/nmm, with a = 4.143 Å, c = 7.410 Å, as DFT relaxed it. It started from the Crystallography Open Database's entry 1530049, which PET-MAD relaxed first.", "Pt₃Sn is indexed in Pm-3m, with a = 4.010 Å, as DFT relaxed it. It started from the Crystallography Open Database's entry 1523555, which PET-MAD relaxed first."], "structure_relaxed_by_PET_MAD": {"cell_angstrom": [[4.143, 4.143, 0.0], [-12.43, 8.287, 0.0], [0.0, 0.0, 34.022]], "elements": ["Br", "Br", "Br", "Br", "Br", "La", "La", "La", "La", "La", "O", "O", "O", "O", "O", "O", "O", "O", "O", "O", "La", "La", "La", "La", "La", "Br", "Br", "Br", "Br", "Br", "Br", "Br", "Br", "Br", "Br", "La", "La", "La", "La", "La", "O", "O", "O", "O", "O", "O", "O", "O", "O", "O", "La", "La", "La", "La", "La", "Br", "Br", "Br", "Br", "Br", "Pt", "Pt", "Pt", "Pt", "Pt", "Pt", "Pt", "Pt", "Pt", "Sn", "Sn", "Sn", "Pt", "Pt", "Pt", "Pt", "Pt", "Pt", "Pt", "Pt", "Pt", "Sn", "Sn", "Sn", "Pt", "Pt", "Pt", "Pt", "Pt", "Pt", "Pt", "Pt", "Pt", "Sn", "Sn", "Sn", "Pt", "Pt", "Pt", "Pt", "Pt", "Pt", "Pt", "Pt", "Pt", "Sn", "Sn", "Sn"], "positions_angstrom": [[-6.217, 8.285, 5.5], [-2.073, 4.141, 5.5], [-2.073, 8.285, 5.5], [-10.36, 8.285, 5.5], [2.07, 4.141, 5.5], [-8.289, 10.357, 7.087], [-4.145, 6.213, 7.087], [-8.289, 6.213, 7.087], [-0.002, 2.07, 7.087], [-0.002, 6.213, 7.087], [-8.289, 8.285, 8.278], [-4.146, 4.142, 8.278], [-4.146, 8.285, 8.278], [4.141, 4.142, 8.278], [-0.002, 4.142, 8.278], [-6.217, 10.357, 8.278], [-2.074, 6.214, 8.278], [-6.217, 6.214, 8.278], [2.07, 2.07, 8.278], [-2.074, 2.07, 8.278], [-6.217, 8.285, 9.472], [-2.074, 4.142, 9.472], [-2.074, 8.285, 9.472], [-10.36, 8.285, 9.472], [2.07, 4.142, 9.472], [-8.287, 10.359, 10.97], [-4.143, 6.215, 10.97], [-8.287, 6.215, 10.97], [0.0, 2.072, 10.97], [0.0, 6.215, 10.97], [-6.206, 8.28, 13.096], [-2.084, 4.154, 13.094], [-6.224, 4.147, 13.102], [-10.352, 8.291, 13.081], [2.066, 4.153, 13.079], [-8.282, 10.369, 14.559], [-4.153, 6.218, 14.613], [-8.279, 6.212, 14.592], [-0.005, 2.085, 14.558], [-0.012, 6.225, 14.594], [-8.279, 8.303, 15.787], [-4.153, 4.146, 15.81], [-4.146, 8.294, 15.84], [4.148, 4.16, 15.774], [0.003, 4.14, 15.794], [-6.213, 10.366, 15.779], [-2.079, 6.221, 15.813], [-6.223, 6.218, 15.836], [2.077, 2.086, 15.781], [-2.062, 2.075, 15.792], [-6.232, 8.31, 16.999], [-2.066, 4.14, 16.986], [-2.079, 8.291, 17.03], [-10.359, 8.305, 16.947], [2.08, 4.149, 16.972], [-8.234, 10.427, 18.547], [-4.144, 6.134, 18.592], [-8.355, 6.28, 18.596], [0.008, 2.067, 18.627], [-0.008, 6.19, 18.5], [0.496, 9.536, 21.658], [-10.54, 12.366, 21.687], [-5.006, 10.982, 21.662], [-2.292, 10.079, 21.677], [-9.193, 17.023, 21.67], [-7.828, 11.462, 21.68], [-1.479, 7.364, 21.701], [-8.319, 14.3, 21.62], [-2.774, 12.881, 21.694], [-4.257, 8.113, 21.545], [-11.169, 15.049, 21.54], [-5.646, 13.644, 21.553], [-2.704, 8.554, 23.96], [-9.612, 15.431, 23.93], [-8.239, 9.913, 23.942], [-5.42, 9.32, 23.938], [0.089, 7.918, 23.935], [-6.823, 14.822, 23.922], [-0.661, 10.705, 23.927], [-11.736, 13.452, 23.944], [-6.196, 12.064, 23.933], [-3.399, 11.343, 23.88], [-2.04, 5.802, 23.877], [-8.919, 12.736, 23.858], [-1.82, 11.849, 26.207], [-12.87, 14.611, 26.207], [-7.345, 13.23, 26.207], [-3.202, 7.015, 26.207], [-10.107, 13.92, 26.207], [-4.583, 12.539, 26.207], [-3.892, 9.777, 26.207], [-10.798, 16.683, 26.207], [-9.417, 11.158, 26.207], [-1.13, 9.086, 26.207], [-8.036, 15.992, 26.207], [-6.654, 10.468, 26.207], [0.481, 9.547, 28.522], [-10.568, 12.309, 28.522], [-5.043, 10.928, 28.522], [-2.281, 10.237, 28.522], [-9.187, 17.143, 28.522], [-7.805, 11.618, 28.522], [-1.59, 7.475, 28.522], [-8.496, 14.381, 28.522], [-2.972, 13.0, 28.522], [-4.353, 8.166, 28.522], [-11.258, 15.071, 28.522], [-5.734, 13.69, 28.522]]}, "structure_relaxed_by_DFT": {"cell_angstrom": [[4.143, 4.143, 0.0], [-12.43, 8.287, 0.0], [0.0, 0.0, 34.022]], "elements": ["Br", "Br", "Br", "Br", "Br", "La", "La", "La", "La", "La", "O", "O", "O", "O", "O", "O", "O", "O", "O", "O", "La", "La", "La", "La", "La", "Br", "Br", "Br", "Br", "Br", "Br", "Br", "Br", "Br", "Br", "La", "La", "La", "La", "La", "O", "O", "O", "O", "O", "O", "O", "O", "O", "O", "La", "La", "La", "La", "La", "Br", "Br", "Br", "Br", "Br", "Pt", "Pt", "Pt", "Pt", "Pt", "Pt", "Pt", "Pt", "Pt", "Sn", "Sn", "Sn", "Pt", "Pt", "Pt", "Pt", "Pt", "Pt", "Pt", "Pt", "Pt", "Sn", "Sn", "Sn", "Pt", "Pt", "Pt", "Pt", "Pt", "Pt", "Pt", "Pt", "Pt", "Sn", "Sn", "Sn", "Pt", "Pt", "Pt", "Pt", "Pt", "Pt", "Pt", "Pt", "Pt", "Sn", "Sn", "Sn"], "positions_angstrom": [[-6.217, 8.285, 5.5], [-2.073, 4.141, 5.5], [-2.073, 8.285, 5.5], [-10.36, 8.285, 5.5], [2.07, 4.141, 5.5], [-8.289, 10.357, 7.087], [-4.145, 6.213, 7.087], [-8.289, 6.213, 7.087], [-0.002, 2.07, 7.087], [-0.002, 6.213, 7.087], [-8.289, 8.285, 8.278], [-4.146, 4.142, 8.278], [-4.146, 8.285, 8.278], [4.141, 4.142, 8.278], [-0.002, 4.142, 8.278], [-6.217, 10.357, 8.278], [-2.074, 6.214, 8.278], [-6.217, 6.214, 8.278], [2.07, 2.07, 8.278], [-2.074, 2.07, 8.278], [-6.217, 8.285, 9.472], [-2.074, 4.142, 9.472], [-2.074, 8.285, 9.472], [-10.36, 8.285, 9.472], [2.07, 4.142, 9.472], [-8.287, 10.359, 10.97], [-4.143, 6.215, 10.97], [-8.287, 6.215, 10.97], [0.0, 2.072, 10.97], [0.0, 6.215, 10.97], [-6.22, 8.283, 13.014], [-2.069, 4.14, 13.02], [-6.217, 4.138, 13.016], [-10.363, 8.288, 13.019], [2.073, 4.143, 13.02], [-8.292, 10.358, 14.508], [-4.148, 6.209, 14.502], [-8.293, 6.208, 14.501], [0.002, 2.071, 14.51], [0.004, 6.21, 14.513], [-8.292, 8.281, 15.697], [-4.146, 4.14, 15.695], [-4.15, 8.277, 15.702], [4.143, 4.146, 15.714], [0.005, 4.138, 15.711], [-6.222, 10.353, 15.692], [-2.075, 6.21, 15.701], [-6.224, 6.207, 15.699], [2.07, 2.072, 15.716], [-2.062, 2.069, 15.71], [-6.223, 8.28, 16.892], [-2.072, 4.142, 16.893], [-2.078, 8.283, 16.886], [-10.358, 8.278, 16.888], [2.075, 4.142, 16.91], [-8.259, 10.354, 18.43], [-4.167, 6.173, 18.442], [-8.327, 6.209, 18.437], [0.007, 2.09, 18.508], [0.009, 6.22, 18.398], [0.499, 9.559, 21.656], [-10.538, 12.394, 21.667], [-5.027, 11.005, 21.662], [-2.308, 10.12, 21.697], [-9.21, 17.034, 21.678], [-7.826, 11.518, 21.68], [-1.483, 7.374, 21.696], [-8.313, 14.322, 21.629], [-2.798, 12.905, 21.681], [-4.272, 8.13, 21.58], [-11.191, 15.057, 21.563], [-5.628, 13.69, 21.578], [-2.682, 8.559, 23.961], [-9.596, 15.426, 23.928], [-8.213, 9.929, 23.947], [-5.417, 9.333, 23.932], [0.091, 7.925, 23.934], [-6.82, 14.834, 23.925], [-0.66, 10.693, 23.932], [-11.741, 13.44, 23.951], [-6.202, 12.066, 23.935], [-3.402, 11.36, 23.883], [-2.038, 5.808, 23.88], [-8.93, 12.737, 23.861], [-1.809, 11.844, 26.202], [-12.858, 14.606, 26.202], [-7.334, 13.225, 26.202], [-3.19, 7.01, 26.202], [-10.096, 13.916, 26.202], [-4.571, 12.534, 26.202], [-3.881, 9.772, 26.202], [-10.786, 16.678, 26.202], [-9.405, 11.154, 26.202], [-1.118, 9.082, 26.202], [-8.024, 15.988, 26.202], [-6.643, 10.463, 26.202], [0.493, 9.542, 28.516], [-10.556, 12.304, 28.516], [-5.032, 10.923, 28.516], [-2.269, 10.233, 28.517], [-9.175, 17.138, 28.517], [-7.794, 11.614, 28.517], [-1.579, 7.47, 28.517], [-8.484, 14.376, 28.517], [-2.96, 12.995, 28.517], [-4.341, 8.161, 28.517], [-11.247, 15.067, 28.517], [-5.722, 13.686, 28.517]]}, "run_times": ["search of a film's placings with PET-MAD (108 atoms): 83 s on 16 vCPUs (AMD EPYC).", "r²SCAN+rVV10 relaxation of a slab, 5 runs (48 to 108 atoms): 43 to 420 s each on 16 vCPUs (AMD EPYC).", "r²SCAN+rVV10 relaxation of a joined cell (108 atoms): 442 s on 16 vCPUs (AMD EPYC).", "r²SCAN+rVV10 relaxation of a bare slab, 2 runs (60 atoms): 117 to 222 s each on 16 vCPUs (AMD EPYC, Intel Xeon).", "r²SCAN+rVV10 relaxation of a bare film in the DFT code, 2 runs (48 atoms): 223 to 269 s each on 16 vCPUs (AMD EPYC, Intel Xeon).", "r²SCAN+rVV10 single point of a crystal (6 atoms): 3 s on 16 vCPUs (AMD EPYC).", "HSE06 single point of a crystal (6 atoms): 8 s on 16 vCPUs (AMD EPYC).", "r²SCAN+rVV10 single point of a joined cell (108 atoms): 151 s on 16 vCPUs (Intel Xeon)."]}